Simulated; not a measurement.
{"property": "adsorption energy", "adsorbate": "Hf(NMe2)4", "adsorbate_name": "tetrakis(dimethylamido)hafnium", "adsorbate_formula": "C8H24HfN4", "surface": "bare tetragonal W₂N(001), of the β-Mo₂N type", "series": ["Adsorption of Hf(NMe2)4 on the bare (100) faces of cubic nitrides and carbides, changing the compound"], "definition": "The energy of the slab with one adsorbate, less those of the relaxed clean slab and the free adsorbate, so that a negative one means binding. It has no zero-point, thermal or spin–orbit term.", "method": "Plane-wave PAW DFT, with a dipole correction and Gaussian smearing of 0.2 eV, extrapolated to none. r²SCAN+rVV10 relaxed the slabs at a cutoff of 570 eV with a shifted 2×2 mesh, and their energies are single points with a Γ-centred 3×3 mesh. rev-vdW-DF2 and vdW-DF2 each relaxed the lowest structure and its references again, with no search of its own (so a looser form may be lower in it) and with the slab scaled to its own lattice, at 510 eV (570 for vdW-DF2). The free adsorbate is in a box, at Γ with 0.01 eV of smearing, relaxed from a conformer that the learned potential OrbMol chose. The DFT code's cutoffs are the middle of a smooth edge, and its single points have its search for lower electronic states. The slab's runs have no spin.", "slab": "The slab was cut from the bulk crystal, with 4 atomic layers. The lowest 2 are held at the bulk's places. The best arrangements from annealing with the learned potential PET-MAD-S were at most 0.01 eV lower in DFT. Its cell has 64 W and 32 N, and one adsorbate on one side, which is 0.68 per nm².", "search": "The learned potential PET-MAD with D3 and another learned potential proposed poses from 240 starts and 48 further moves. DFT took a few steps in 10 trials, and went on to relax 3. The search was for the whole molecule, and didn't look for its reactions, whose products may lie much lower. Starts were put in contact, so a barrier may lie between the gas and a structure here.", "known_errors": "Against 5 measured energies of small molecules on RuO₂, IrO₂ and TiN, r²SCAN+rVV10 failed our check. It missed them by 0.47 eV on average (41% of their mean), mostly binding too strongly. The other methods' errors in the energies were 31% in rev-vdW-DF2, 17% in vdW-DF2 and 36% in RPBE. None of those adsorbates had Hf. Against the RPA on its own structures, on Cu, Ru, Mo and TiN, r²SCAN+rVV10 bound molecules more strongly by 0.42 eV on average (44%, in 38 cases), and atoms and radicals by 0.45 eV (12%, in 17). rev-vdW-DF2 did so by 21% and 13%. In 70 random cases, two searches that were at least as thorough as this one differed by over 0.05 eV in five (by up to 1.2 eV, or about 50%), and in a sixth only one of them found a minimum with the molecule whole. So a lower structure is missed in a few per cent or more. In 25 cases, 1.3 to 2 times the area moved the energy by 0.02 eV on average (1%), and 0.19 at most. On ten metallic faces two more held layers moved CO's and O's energies by 0.06 eV on average (2%), and by 0.13 at most.", "notes": ["This ordered crystal is a model of the cubic phase, whose N atoms are disordered.", "The energies here count from a higher, metastable form."], "adsorption_energy_eV": {"r²SCAN+rVV10": -4.88, "rev-vdW-DF2": -4.2, "vdW-DF2": -2.84}, "agreement": "The 3 functionals agree on the sign. They span 2.04 eV, or 42% of r²SCAN+rVV10's value.", "log10_of_the_desorption_rate_per_s": {"about": "Only an estimate, which takes the binding energy for the barrier. Its prefactor of 1e16 per second is assumed, and could be off by two or three powers of ten. Each 0.1 eV of error in the energy is about another, and r²SCAN+rVV10 mostly binds too strongly, so the true rate is probably higher, and may lie outside the range. A reaction may come first.", "150 °C": {"r²SCAN+rVV10": -42, "range_over_the_functionals": [-42, -18]}, "300 °C": {"r²SCAN+rVV10": -27, "range_over_the_functionals": [-27, -9]}}, "in_r²SCAN+rVV10": {"geometry": {"about": "A bond here is a distance within 0.4 Å of the sum of two covalent radii, or 0.3 Å with H.", "binding": "3 of its N are each bonded to 1 W of the surface; its Hf is bonded to 1 W of the surface.", "bonds_to_the_surface": {"adsorbate N (which had bonds to 2 C and 1 Hf) to surface W (which had 3 N among its neighbours)": {"ang": [2.2, 2.2], "bond_index_ICOBI": [0.5, 0.5]}, "adsorbate N (which had bonds to 2 C and 1 Hf) to surface W (which had 2 N among its neighbours)": {"ang": [2.26], "bond_index_ICOBI": [0.4]}, "adsorbate Hf (which had bonds to 4 N) to surface W (which had 2 N among its neighbours)": {"ang": [3.61], "bond_index_ICOBI": [null]}}, "height_of_its_lowest_N_over_the_outermost_N_and_W_ang": 2.01, "its_most_changed_bonds_free_and_adsorbed_ang": {"Hf–N": [[2.034, 2.231], [2.034, 2.231], [2.035, 2.184], [2.034, 2.075]], "C–N": [[1.449, 1.474], [1.445, 1.47], [1.449, 1.474], [1.445, 1.47]], "C–H": [[1.101, 1.123], [1.101, 1.122], [1.096, 1.084], [1.096, 1.087]]}, "largest_move_in_the_slab_but_for_H_ang": {"N": 0.19}, "shortest_distance_to_its_periodic_images_ang": 4.72}, "parts_of_the_energy_eV": {"straining_the_slab": 0.64, "straining_the_adsorbate": 2.52, "between_its_periodic_images_without_the_slab": -0.01, "joining_the_two_in_those_shapes": -8.03}, "rVV10's_term_within_the_whole_eV": -1.46, "bader_charges_e": {"net_on_the_adsorbate's_atoms": -0.39, "at_its_closest_bonds_before_and_after": {"surface W (which had 3 N among its neighbours)": [1.0, 1.09], "adsorbate N (which had bonds to 2 C and 1 Hf)": [-1.27, -1.26], "adsorbate Hf (which had bonds to 4 N)": [2.4, 2.17], "surface W (which had 2 N among its neighbours)": [0.65, 0.71]}}, "dipole_of_the_free_adsorbate_debye": 0.01, "work_function_clean_and_covered_eV": [3.88, 2.88], "d_band_centre_of_the_clean_site_from_the_fermi_level_eV": {"W": -0.34}, "other_relaxed_structures": [{"binding": "Its Hf is bonded to 1 N and 1 W of the surface; 3 of its N are each bonded to 1 W of the surface; 1 of its H is bonded to 1 W of the surface.", "closest_bonds": ["adsorbate Hf (which had bonds to 4 N) to surface W (which had 2 N among its neighbours), 2.88 Å", "adsorbate Hf (which had bonds to 4 N) to surface N (which had bonds to 5 W), 2.31 Å"], "energy_from_the_same_zero_eV": -4.74}], "structure": {"about": "In Å, from the slab's nearest atom, with z along the outward normal.", "cell_ang": [[12.103, 0.0, 0.0], [0.0, 12.103, 0.0], [0.0, 0.0, 30.0]], "adsorbate": ["Hf -1.92 1.00 2.28", "C -4.25 3.10 2.83", "N -2.92 2.99 2.20", "C -2.11 4.04 2.84", "H -4.22 2.77 3.87", "H -4.59 4.15 2.79", "H -5.00 2.52 2.29", "H -1.06 3.95 2.56", "H -2.22 3.99 3.93", "H -2.45 5.04 2.52", "C -1.14 1.78 5.03", "N -2.05 0.87 4.35", "C -2.79 0.13 5.34", "H -0.43 1.24 5.67", "H -0.55 2.37 4.32", "H -1.68 2.49 5.67", "H -3.49 -0.57 4.88", "H -3.37 0.80 5.99", "H -2.12 -0.45 6.00", "C -4.83 -0.25 2.46", "N -3.46 -0.53 2.04", "C -3.19 -1.91 2.45", "H -5.14 0.76 2.22", "H -4.97 -0.41 3.53", "H -5.52 -0.99 1.97", "H -2.18 -2.23 2.21", "H -3.33 -2.06 3.53", "H -3.93 -2.60 1.97", "C 0.17 -1.33 2.83", "N 0.07 0.00 2.20", "C 1.12 0.80 2.84", "H -0.42 -2.08 2.30", "H 1.22 -1.68 2.79", "H -0.16 -1.30 3.88", "H 1.04 1.85 2.56", "H 1.07 0.70 3.93", "H 2.12 0.46 2.52"], "nearest_atoms_of_the_slab": ["W 0.00 0.00 0.00", "W -2.92 2.92 0.00", "W -3.09 -0.17 -0.17", "W -6.15 -0.21 -0.10", "W -3.13 -3.23 -0.10", "N -4.62 1.40 0.00", "N -1.52 -1.70 0.00", "N 1.56 1.43 0.11", "N -1.49 4.48 0.11", "W -6.10 2.86 -0.23", "W -0.06 -3.18 -0.23", "N -4.62 -4.72 0.20", "N -7.64 -1.70 0.20", "W 3.02 -0.12 -0.20", "W -3.04 5.94 -0.20", "W -0.03 2.89 -0.15", "W -6.12 -3.20 -0.21", "W 3.05 2.93 -0.11", "W 0.01 5.97 -0.11", "W -6.08 5.88 -0.10", "W 2.96 -3.16 -0.10", "N -7.59 4.42 0.20", "N 1.50 -4.67 0.20"]}}, "as_the_other_functionals_relaxed_it": {"rev-vdW-DF2": {"lattice_longer_by_percent": 0.4, "bond_from_its_N_to_W_ang": 2.21}, "vdW-DF2": {"lattice_longer_by_percent": 2.9, "bond_from_its_N_to_W_ang": 2.27, "note": "Relaxed again without the adsorbate, its slab ended 0.08 eV below its first form in this functional, and its energies count from that lower one."}}, "orbital_levels_from_the_vacuum_eV": {"about": "An empty level within 1.2 eV of the vacuum is left out.", "r²SCAN+rVV10": {"free_adsorbate": {"highest_filled": -4.74}}}, "runs_below": "They are those on the slab with its adsorbate, and any that ran out of memory. The references' had like inputs, and are left out with their warnings. The first steps were stopped after six on purpose, which the DFT code can call a failure.", "run_times": ["run in the DFT code that needed more memory, 2 runs: 73 to 442 s each on 8 vCPUs (AMD EPYC, Intel Xeon).", "relaxations with a learned potential, and not DFT (133 atoms): 50 s on one shared H100.", "search for poses with the learned potential PET-MAD-S 1.6.0 and D3 (133 atoms): 2,187 s on 16 vCPUs (AMD EPYC).", "r²SCAN+rVV10 first steps from several poses in the DFT code, 3 runs (133 atoms): 801 to 2,323 s each on 8 vCPUs (AMD EPYC, Intel Xeon).", "r²SCAN+rVV10 relaxation, 3 runs (133 atoms): 412 to 1,826 s each on 8 vCPUs (AMD EPYC, Intel Xeon).", "r²SCAN+rVV10 single point, 2 runs (133 atoms): 545 to 1,049 s each on 16 vCPUs (Intel Xeon).", "rev-vdW-DF2 relaxation (133 atoms): 924 s on 8 vCPUs (Intel Xeon).", "rev-vdW-DF2 single point (133 atoms): 109 s on 16 vCPUs (AMD EPYC).", "vdW-DF2 relaxation (133 atoms): 1,224 s on 16 vCPUs (Intel Xeon).", "vdW-DF2 single point (133 atoms): 262 s on 16 vCPUs (Intel Xeon)."]}